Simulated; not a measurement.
{"formula": "KPbFeOF6", "space_group": "P2_1/m", "property": "relaxed structure and formation energy", "method": {"name": "r²SCAN+U (U = 2.5 eV on Fe)", "program": "dft", "known_error": "On oxides and halides with a U in our tests, it missed measured formation enthalpies by 0.03 eV per atom and volumes by 1% on average. Its competing phases and elements may have used any of our builds. Put on one zero, their energies agreed within 0.13 meV per atom in nine of ten, but about one magnetic run in fifty ended in another state."}, "notes": ["A learned potential took the relaxation's first steps, and DFT finished it. No distortion of lower symmetry was looked for, except any that an order of spins or orbitals brings, so the crystal may be unstable against one.", "The values with spin–orbit coupling rest on a further run, with no atom moved and the spins started along c. All the others leave it out. In our tests on four compounds of Pb, formation energies lay 0.12 eV per atom below measured enthalpies on average without the coupling, and 0.03 below with it.", "The hull is built from a list of measured and predicted phases of these elements, in the same method. Most of those were relaxed by a learned potential and then loosely by DFT, which in a few left the potential's cell as it was.", "The energies of the metals with a U, and of O₂, F₂ and Cl₂, each have a shift that is fitted to measured formation enthalpies.", "In our tests on fluorides of Cr and Co, the method favoured the metal's higher valence by about 0.2 eV per metal atom, which bears on the energy above the hull.", "A label such as K1 counts that element's sites, in the structure's order.", "The formation energy is relative to bcc K, fcc Pb, Fe's fitted energy, O₂'s fitted energy and F₂'s fitted energy.", "In our tests on five chlorides and bromides, the gap in r²SCAN with a U was up to 1.5 eV too narrow. We have tested no fluoride, whose gap may be several eV too narrow.", "r²SCAN+U can choose the wrong magnetic order, or give one to a crystal that really has none."], "caution": "Some of these results are doubtful; see the notes after them.", "values": {"formation_energy_eV_per_atom": -2.483, "energy_above_hull_meV_per_atom": 0, "band_gap_eV": 2.76, "gap_is_direct": true, "least_direct_gap_eV": 2.76, "density_g_per_cm3": 4.44, "volume_Å3_per_atom": 16.15, "magnetic_order": "antiferromagnetic", "kind_of_order_is_decided_in_this_method": false, "net_moment_μB_per_formula_unit": 0.0, "formation_energy_with_spin_orbit_eV_per_atom": -2.444, "band_gap_with_spin_orbit_eV": 2.76, "dimensions_of_bonding": 3, "is_polar": false, "nearest_neighbours_Å": {"O–O": 1.21, "Fe–F": 1.88, "Pb–F": 2.42, "K–F": 2.77}, "neighbours": {"K1 and K2": "12 F at 2.77 to 3.03 Å [KF₁₂ cuboctahedron]", "Pb1 and Pb2": "6 F at 2.42 to 2.59 Å", "Fe1 and Fe2": "6 F at 1.88 to 2.00 Å [FeF₆ octahedron, angles 85 to 95°]", "O1 and O2": "1 O at 1.21 Å", "F1 and F3": "1 Fe at 1.88 Å and 1 Pb at 2.56 to 2.59 Å (Fe–F–Pb 179 to 180°)", "F2 and F4": "1 Fe at 2.00 Å, 1 Pb at 2.43 to 2.44 Å (Fe–F–Pb 180°) and 4 K at 3.00 to 3.03 Å", "F5, F6, F7 and F8": "1 Fe at 1.95 Å, 1 Pb at 2.42 to 2.43 Å (Fe–F–Pb 158 to 159°) and 2 K at 2.77 to 2.80 Å"}, "shortest_distances_of_other_pairs_Å": {"K–Fe": 3.57, "K–Pb": 3.91}, "lowest_mixture_of_other_formulas": [{"formula": "Pb3Fe2F12", "space_group": "P-1", "share_of_atoms": 0.425, "formation_energy_eV_per_atom": -2.625, "structure_is_from": "the Materials Project"}, {"formula": "K2FeF5", "space_group": "C2/m", "share_of_atoms": 0.4, "formation_energy_eV_per_atom": -2.925, "structure_is_from": "the Materials Project"}, {"formula": "O2", "share_of_atoms": 0.1}, {"formula": "PbF2", "space_group": "Fm-3m", "share_of_atoms": 0.075, "formation_energy_eV_per_atom": -2.571, "structure_is_from": "the Materials Project"}], "energy_above_that_mixture_meV_per_atom": -4}, "structure": {"cell": {"a": 10.727, "b": 6.029, "c": 10.748, "beta": 111.66}, "sites": [["K", "2e", 0.1249, 0.25, 0.1243], ["K", "2e", 0.6251, 0.25, 0.6256], ["Pb", "2e", 0.2343, 0.25, 0.5145], ["Pb", "2e", 0.7334, 0.25, 0.0161], ["Fe", "2e", 0.4841, 0.25, 0.2659], ["Fe", "2e", 0.9842, 0.25, 0.7672], ["O", "2e", 0.8417, 0.25, 0.4097], ["O", "2e", 0.909, 0.25, 0.3414], ["F", "2e", 0.0899, 0.25, 0.6613], ["F", "2e", 0.371, 0.25, 0.3779], ["F", "2e", 0.5906, 0.25, 0.161], ["F", "2e", 0.8718, 0.25, 0.8799], ["F", "4f", 0.091, 0.0228, 0.8896], ["F", "4f", 0.1389, 0.5218, 0.3379], ["F", "4f", 0.3623, 0.0219, 0.1593], ["F", "4f", 0.411, 0.5205, 0.6119]], "relaxed_in": "r²SCAN+U (U = 2.5 eV on Fe)", "before_relaxation": {"source": "a calculated one from the Alexandria database", "space_group": "P-1", "cell": {"a": 6.17, "b": 6.172, "c": 8.995, "alpha": 88.79, "beta": 89.22, "gamma": 88.72}, "sites": [["K", "2i", 0.2418, 0.2613, 0.4999], ["Pb", "2i", 0.26, 0.7581, 0.7762], ["Fe", "2i", 0.2569, 0.7606, 0.2794], ["O", "2i", 0.0725, 0.4295, 0.001], ["F", "2i", 0.0279, 0.9869, 0.297], ["F", "2i", 0.0334, 0.5387, 0.2949], ["F", "2i", 0.252, 0.7457, 0.5052], ["F", "2i", 0.2871, 0.7988, 0.0695], ["F", "2i", 0.4823, 0.5299, 0.2911], ["F", "2i", 0.4824, 0.984, 0.3074]]}}, "notes_on_the_results": {"notes": ["Its formula gives only the ratio of its atoms. Judged by their distances, some form O2 groups.", "The crystal's relaxation began in space group P-1 with 20 atoms in the primitive cell, and didn't keep that symmetry.", "Through its 6 F, each Pb shares corners with 6 Fe. Through its 6 F, each Fe shares corners with 6 Pb. That count leaves out K and O.", "No other structure of this formula was found to lie lower.", "The crystal holds O₂ or O₃ units that are hardly reduced. They gain from oxygen's fitted energy without having reacted, so it looks more stable than it is.", "The magnetic order is undecided, since the lowest states are too close to rank with confidence.", "Occupations of the d shells' natural orbitals, out of 1 for each spin, with U = 2.5 eV on Fe: Fe2, majority 0.99 × 5 and minority 0.21, 0.20, 0.08 × 2, 0.07; Fe1, majority 0.99 × 5 and minority 0.21, 0.20, 0.08 × 2, 0.07.", "The band gap is direct, at the zone-boundary point k = (0, 0, 0.5). The conduction bands are as low at Γ, to within 0.01 eV. Here k is in the reciprocal axes of the conventional cell."]}, "run_times": {"relaxation_and_ground_state": ["The learned potential PET-OMat, first guess at the structure, which DFT may not use (20 atoms): 9 s on 4 vCPUs (AMD EPYC).", "r²SCAN+U single point, 17 runs (spin-polarised): from 5 s (20 atoms, 36 k-points, light settings) to 44 s (80 atoms, 12 k-points, light settings) on 16 vCPUs, summing to 4.1 min.", "r²SCAN+U single point (20 atoms, 36 k-points, light settings): 26 s on 4 vCPUs (Intel Xeon).", "r²SCAN+U relaxation, 7 runs (spin-polarised): from 15 s (20 atoms, 108 k-points, 2 steps) to 1.9 min (40 atoms, 16 k-points, 9 steps) on 16 vCPUs, summing to 4.8 min.", "r²SCAN+U single point, 96 runs (spin-polarised): from 35 s (40 atoms, 18 k-points, light settings) to 7.6 min (40 atoms, 48 k-points, light settings) on 4 vCPUs (Intel Xeon), summing to 3.8 h.", "r²SCAN+U relaxation, 17 runs (40 atoms, spin-polarised): from 46 s (54 k-points, 2 steps) to 9.0 min (16 k-points, 21 steps) on 16 vCPUs (Intel Xeon), summing to 47 min.", "r²SCAN+U single point with band energies, 2 runs (40 atoms, 54 k-points, spin-polarised): 3.1 min (bands at 30 k-points) and 5.5 min (bands at 89 k-points) on 16 vCPUs (Intel Xeon).", "r²SCAN+U single point with band energies (40 atoms, 12 k-points, bands at 12 k-points, spin-polarised): 90 s on 4 vCPUs (Intel Xeon).", "r²SCAN+U+SOC single point with band energies (40 atoms, 12 k-points, bands at 12 k-points): 23 min on 16 vCPUs (Intel Xeon).", "Together these used 39 vCPU-hours."]}}